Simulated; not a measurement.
{"material": "amorphous SiO₂/largely crystalline HfO₂ with an oxide layer of 50% Sc and 50% Te", "family": "dipole layers between amorphous silica and largely crystalline hafnia", "design": {"dopant": "Sc", "codopant": "Te", "share": 50}, "added_cations_1e14_per_cm2": {"Sc": 3.63, "Te": 3.63}, "method": "Learned potentials made this structure. NEP89 quenched the two films, and PET-MAD relaxed them, and then, with every mass set to 25 u, melted the middle of the stack at 5000 K, held it at 3200 K for 4.5 ps, cooled it to 1400 K in 9 ps and then to 100 K, and relaxed it. r²SCAN at 500 eV (PAW, Γ point, dipole correction) then relaxed it for up to 12 steps, towards 0.12 eV/Å. Atoms tagged 0 stayed where the potentials put them, and those tagged 2 moved as one body. The undoped stacks' and crystalline oxides' values were calculated beforehand in the DFT code, with the same PAW files. A threshold shift is the vacuum step of a blank, which is the same stack with a layer of HfO₂, less this stack's.", "check_against_measurements": "This method missed its check: for six elements, differences between mean shifts were 0.32 V off, where 0.25 was allowed and predicting no change gives 0.44. That supports a large change's direction, and not its size. The other quantities are unchecked. Measured with Sc alone, in other stacks: −0.05 V for a whole film of its oxide, with fixed charge taken out (Adachi et al., ECS Transactions 11(4), 157, 2007). No measured shift was compared for Te.", "limits": "There is no silicon channel, gate metal or fixed charge, and the layer was put at the interface by hand. The potentials have no explicit long-range electrostatics. PET-MAD's energies favour large dipoles more than r²SCAN's do, so it probably exaggerates differences between layers. The slab's free faces can set its gap. The melt's height is fixed by an assumed volume for each oxide, which the added thickness mostly repeats.", "note": "This is one small glass. Its step scatters from glass to glass by 0.6 to 1.2 V, depending on the layer, so only the mean of many is a prediction. A state's shares are as the DFT code divides it among the atoms, and another division would give other shares.", "zero_of_the_shifts": "The blank only adds HfO₂ to HfO₂, which should shift nothing, yet its vacuum step lies 0.26 ± 0.05 V from that of the stack with no layer, for an unknown cause. So the zero of these shifts is unsure by about that much, and those from the blank were mostly more negative than the measured ones.", "threshold_shift_of_all_cells_V": {"mean": -0.511, "standard_error": 0.065, "cells": 126, "mean_from_the_stack_with_no_layer": -0.248}, "r2SCAN": {"vacuum_step_hafnia_less_silica_eV": -1.436, "slab_gap_eV": 3.602, "highest_filled_state_shares": {"O": 0.87, "Si": 0.0, "Hf": 0.04, "Te": 0.08, "Sc": 0.01}, "lowest_empty_state_shares": {"O": 0.44, "Si": 0.0, "Hf": 0.08, "Te": 0.44, "Sc": 0.03}, "threshold_shift_V": -0.355, "largest_force_left_eV_per_angstrom": 0.093, "dopants": {"Sc": {"effective_coordination_number": 5.25, "oxygen_bond_angstrom": 2.096, "share_of_its_oxygens_on_Si": 0.1, "share_of_its_oxygens_on_Hf": 0.81}, "Te": {"effective_coordination_number": 3.64, "oxygen_bond_angstrom": 1.959, "share_of_its_oxygens_on_Si": 0.07, "share_of_its_oxygens_on_Hf": 0.8}}, "Si_O_Si_bridges": 46, "oxygens_on_one_Si": 4, "O_O_bonds": 0}, "structure_from_the_learned_potentials": {"cell_angstrom": [10.5, 10.5, 29.0], "elements": "O O Si O Si O Si O O O O Si O Si O O Si O O O O O O Si O O O O Si O O O Si Si Si O O Si O O Si O Si O O Si Si O O Si O Si Si O Si Si O O O O O O O O O O O Si O O Si Si Hf O O Hf O Hf Hf O O O O O O Hf O Hf O O O O O Hf Hf O Hf Hf O O Hf Hf O O Hf Hf Hf O O Hf O Hf O O O O O O Hf Hf O O O Hf O Hf O O O O O O O O O O O O Hf O O O Hf Hf Te O O Sc O O O O Sc O O Sc Te O O O O O Te Te O Sc", "tags": "1110001100010010101011111100111101111010010011000101000010111001101101012222221122122222112122221221112112112121112222121212112111211111211211211111111111111111111111", "positions_angstrom": [[6.618, 2.962, 10.362], [2.993, 5.288, 9.973], [0.588, 6.27, 10.662], [10.055, 2.446, 8.799], [4.059, 4.326, 5.849], [10.076, 6.903, 7.64], [3.179, 5.725, 11.556], [7.401, 1.142, 11.987], [9.13, 8.247, 5.762], [6.52, 6.773, 7.604], [8.006, 0.011, 5.694], [4.751, 8.378, 11.078], [5.602, 4.932, 5.783], [1.937, 6.441, 5.541], [1.167, 7.368, 9.595], [5.473, 0.71, 6.431], [7.119, 8.406, 12.844], [7.048, 4.171, 7.836], [7.308, 6.928, 12.17], [9.766, 10.467, 7.547], [8.996, 0.372, 10.042], [8.018, 7.736, 9.657], [5.458, 8.189, 9.63], [2.945, 2.09, 9.024], [5.387, 5.18, 9.39], [9.728, 6.784, 11.333], [3.003, 5.303, 5.003], [2.064, 6.485, 7.166], [8.693, 0.252, 11.64], [5.843, 4.483, 15.737], [4.238, 2.982, 9.328], [3.648, 4.617, 12.59], [3.913, 1.186, 6.275], [8.21, 6.64, 10.855], [6.754, 4.302, 9.462], [3.525, 9.448, 11.172], [1.64, 6.154, 11.874], [9.46, 9.825, 6.057], [7.86, 5.196, 10.231], [7.665, 1.368, 7.888], [1.809, 9.397, 5.798], [5.775, 9.004, 12.166], [6.841, 5.403, 6.78], [6.835, 9.361, 7.807], [8.371, 9.289, 12.27], [0.479, 3.309, 9.819], [6.793, 7.977, 8.662], [0.389, 10.054, 5.273], [3.007, 0.001, 5.566], [3.325, 0.529, 11.388], [3.948, 2.685, 5.557], [3.968, 4.546, 8.926], [1.074, 7.456, 8.001], [0.328, 6.162, 5.236], [9.141, 1.09, 8.563], [9.542, 6.713, 6.114], [0.674, 2.441, 14.068], [3.537, 4.511, 7.33], [2.512, 1.012, 10.101], [4.754, 2.205, 17.214], [0.158, 4.872, 9.936], [3.166, 1.264, 7.721], [1.465, 8.93, 7.361], [0.641, 2.725, 11.335], [4.18, 6.986, 11.622], [2.218, 7.992, 5.036], [8.269, 8.926, 19.896], [6.159, 2.151, 11.718], [8.254, 5.712, 6.001], [1.812, 3.21, 8.929], [6.946, 0.243, 6.937], [0.785, 1.698, 12.598], [9.893, 8.834, 23.56], [2.889, 2.337, 21.991], [8.138, 4.741, 23.986], [8.142, 0.927, 22.471], [9.887, 2.339, 21.988], [4.64, 0.927, 22.474], [2.861, 2.654, 16.672], [5.149, 10.08, 16.223], [2.89, 7.585, 21.975], [1.141, 9.979, 23.992], [8.038, 6.448, 20.253], [8.144, 9.983, 23.992], [9.891, 5.058, 22.172], [6.392, 8.836, 23.564], [6.39, 10.312, 22.182], [1.143, 6.173, 22.454], [4.698, 3.78, 20.352], [8.175, 1.199, 20.387], [4.638, 9.982, 23.997], [1.249, 6.437, 20.289], [9.896, 7.585, 21.972], [2.892, 3.59, 23.573], [6.39, 3.594, 23.568], [8.139, 2.297, 23.944], [3.05, 2.81, 19.954], [9.889, 3.591, 23.57], [9.892, 10.312, 22.176], [9.936, 6.119, 18.487], [8.164, 10.433, 18.549], [8.043, 5.355, 18.371], [4.642, 2.295, 23.948], [4.648, 6.601, 20.322], [6.264, 7.841, 19.868], [1.141, 0.926, 22.47], [9.847, 2.519, 19.948], [10.026, 0.691, 12.473], [1.141, 7.537, 23.93], [9.943, 7.692, 19.838], [1.141, 4.735, 23.988], [4.566, 5.383, 17.26], [1.028, 3.677, 19.78], [3.386, 4.455, 15.822], [6.391, 5.058, 22.166], [8.144, 7.543, 23.926], [6.386, 2.338, 21.988], [2.893, 5.055, 22.174], [2.979, 7.852, 19.837], [8.142, 6.176, 22.452], [1.125, 8.957, 19.949], [4.642, 4.74, 23.988], [4.562, 9.094, 19.963], [2.891, 8.834, 23.562], [2.836, 9.371, 18.039], [6.514, 8.307, 16.431], [1.137, 2.292, 23.945], [1.247, 1.002, 16.405], [0.839, 3.56, 16.703], [0.899, 7.511, 16.301], [6.393, 7.588, 21.974], [2.74, 1.436, 18.438], [1.042, 1.135, 20.358], [4.687, 7.214, 16.233], [9.864, 1.242, 18.328], [3.088, 4.092, 18.267], [4.644, 7.542, 23.926], [8.379, 3.877, 16.97], [6.33, 2.736, 19.942], [2.891, 10.31, 22.179], [2.929, 6.647, 18.115], [4.722, 1.275, 20.202], [4.641, 6.174, 22.453], [1.173, 0.058, 18.636], [4.308, 0.061, 14.574], [2.85, 9.479, 14.938], [8.399, 7.254, 16.6], [4.661, 0.138, 18.464], [10.075, 9.116, 17.995], [6.328, 9.3, 18.302], [6.915, 8.385, 14.434], [6.822, 1.502, 18.306], [1.317, 5.277, 18.568], [3.681, 1.892, 14.859], [5.949, 2.994, 13.054], [4.54, 3.85, 14.121], [9.754, 8.52, 16.126], [8.079, 9.854, 16.572], [6.397, 6.677, 18.081], [8.245, 3.783, 19.747], [2.247, 0.917, 12.574], [4.764, 1.265, 11.509], [6.63, 2.874, 16.633], [10.351, 2.201, 15.868], [6.15, 4.098, 18.195], [2.81, 8.092, 16.476]]}, "structure_after_r2SCAN": {"cell_angstrom": [10.5, 10.5, 29.0], "elements": "O O Si O Si O Si O O O O Si O Si O O Si O O O O O O Si O O O O Si O O O Si Si Si O O Si O O Si O Si O O Si Si O O Si O Si Si O Si Si O O O O O O O O O O O Si O O Si Si Hf O O Hf O Hf Hf O O O O O O Hf O Hf O O O O O Hf Hf O Hf Hf O O Hf Hf O O Hf Hf Hf O O Hf O Hf O O O O O O Hf Hf O O O Hf O Hf O O O O O O O O O O O O Hf O O O Hf Hf Te O O Sc O O O O Sc O O Sc Te O O O O O Te Te O Sc", "tags": "1110001100010010101011111100111101111010010011000101000010111001101101012222221122122222112122221221112112112121112222121212112111211111211211211111111111111111111111", "positions_angstrom": [[6.689, 2.884, 10.262], [3.025, 5.36, 9.909], [0.635, 6.268, 10.64], [10.055, 2.446, 8.799], [4.059, 4.326, 5.849], [10.076, 6.903, 7.64], [3.23, 5.747, 11.499], [7.438, 1.056, 11.938], [9.13, 8.247, 5.762], [6.52, 6.773, 7.604], [8.006, 0.011, 5.694], [4.798, 8.403, 11.089], [5.602, 4.932, 5.783], [1.937, 6.441, 5.541], [1.186, 7.399, 9.595], [5.473, 0.71, 6.431], [7.268, 8.403, 12.722], [7.048, 4.171, 7.836], [7.352, 6.903, 12.098], [9.766, 10.467, 7.547], [9.066, 0.367, 10.023], [8.044, 7.699, 9.616], [5.473, 8.19, 9.634], [2.958, 2.107, 9.012], [5.425, 5.162, 9.427], [9.768, 6.756, 11.315], [3.003, 5.303, 5.003], [2.064, 6.485, 7.166], [8.795, 0.256, 11.613], [6.229, 4.611, 15.493], [4.246, 3.0, 9.331], [3.77, 4.593, 12.44], [3.913, 1.186, 6.275], [8.265, 6.596, 10.798], [6.788, 4.276, 9.449], [3.605, 9.496, 11.199], [1.687, 6.129, 11.853], [9.46, 9.825, 6.057], [7.918, 5.139, 10.213], [7.665, 1.368, 7.888], [1.809, 9.397, 5.798], [5.884, 9.007, 12.133], [6.841, 5.403, 6.78], [6.835, 9.361, 7.807], [8.526, 9.252, 12.142], [0.493, 3.336, 9.772], [6.793, 7.977, 8.662], [0.389, 10.054, 5.273], [3.007, 0.001, 5.566], [3.372, 0.573, 11.392], [3.948, 2.685, 5.557], [4.003, 4.562, 8.914], [1.074, 7.456, 8.001], [0.328, 6.162, 5.236], [9.141, 1.09, 8.563], [9.542, 6.713, 6.114], [0.829, 2.596, 13.976], [3.537, 4.511, 7.33], [2.564, 1.027, 10.096], [5.202, 2.345, 16.945], [0.198, 4.906, 9.862], [3.166, 1.264, 7.721], [1.465, 8.93, 7.361], [0.689, 2.787, 11.291], [4.197, 7.027, 11.642], [2.218, 7.992, 5.036], [8.779, 9.032, 19.644], [6.26, 2.13, 11.648], [8.254, 5.712, 6.001], [1.824, 3.215, 8.889], [6.946, 0.243, 6.937], [0.86, 1.776, 12.556], [10.383, 8.934, 23.294], [3.379, 2.437, 21.726], [8.628, 4.841, 23.721], [8.632, 1.027, 22.206], [10.377, 2.439, 21.723], [5.13, 1.027, 22.209], [3.268, 2.734, 16.465], [5.581, 10.183, 16.085], [3.38, 7.685, 21.709], [1.631, 10.079, 23.726], [8.501, 6.547, 19.978], [8.634, 10.083, 23.727], [10.381, 5.158, 21.907], [6.882, 8.936, 23.298], [6.88, 10.412, 21.917], [1.633, 6.272, 22.189], [5.227, 3.874, 20.098], [8.642, 1.31, 20.118], [5.128, 10.082, 23.732], [1.73, 6.525, 20.033], [10.386, 7.685, 21.707], [3.382, 3.69, 23.307], [6.88, 3.694, 23.302], [8.629, 2.397, 23.678], [3.58, 2.914, 19.711], [10.379, 3.691, 23.305], [10.382, 10.412, 21.911], [10.416, 6.211, 18.237], [8.629, 10.53, 18.294], [8.527, 5.482, 18.079], [5.132, 2.395, 23.683], [5.125, 6.688, 20.05], [6.73, 7.927, 19.634], [1.631, 1.026, 22.205], [10.349, 2.629, 19.702], [10.082, 0.774, 12.471], [1.631, 7.636, 23.665], [10.428, 7.786, 19.582], [1.631, 4.835, 23.723], [5.004, 5.468, 17.047], [1.523, 3.767, 19.561], [3.747, 4.556, 15.632], [6.881, 5.158, 21.901], [8.634, 7.643, 23.66], [6.876, 2.438, 21.722], [3.383, 5.155, 21.909], [3.427, 7.933, 19.572], [8.632, 6.276, 22.187], [1.591, 9.045, 19.692], [5.132, 4.839, 23.723], [5.002, 9.183, 19.727], [3.381, 8.934, 23.297], [3.287, 9.437, 17.789], [6.932, 8.373, 16.279], [1.627, 2.392, 23.68], [1.662, 1.115, 16.218], [1.237, 3.646, 16.598], [1.322, 7.59, 16.05], [6.883, 7.688, 21.708], [3.226, 1.508, 18.215], [1.49, 1.205, 20.093], [5.113, 7.299, 16.03], [10.326, 1.363, 18.069], [3.565, 4.184, 18.055], [5.135, 7.642, 23.66], [8.818, 4.003, 16.67], [6.861, 2.833, 19.666], [3.381, 10.41, 21.913], [3.355, 6.726, 17.858], [5.23, 1.379, 19.932], [5.132, 6.274, 22.188], [1.644, 0.147, 18.371], [4.8, 0.182, 14.422], [3.358, 9.57, 14.706], [8.841, 7.314, 16.393], [5.082, 0.193, 18.24], [10.55, 9.224, 17.709], [6.801, 9.414, 18.128], [7.191, 8.432, 14.308], [7.331, 1.64, 17.994], [1.778, 5.341, 18.304], [4.035, 1.963, 14.665], [6.213, 3.064, 12.933], [4.823, 3.98, 13.941], [10.184, 8.575, 15.867], [8.526, 9.902, 16.338], [6.842, 6.776, 17.841], [8.76, 3.889, 19.449], [2.29, 0.966, 12.551], [4.813, 1.319, 11.535], [7.052, 3.005, 16.349], [10.689, 2.295, 15.818], [6.632, 4.202, 17.926], [3.238, 8.15, 16.212]]}, "run_times": ["melt and quench of 2 cells with the learned potential PET-MAD, 64 runs (166 atoms): 2,055 to 4,814 s each on 4 vCPUs (AMD EPYC, Intel Xeon).", "r²SCAN relaxation, 128 runs (166 atoms): 116 to 928 s each on 16 vCPUs (AMD EPYC, Intel Xeon).", "HSE06 single point, 4 runs (166 atoms): 445 to 542 s each on 16 vCPUs (AMD EPYC)."]}